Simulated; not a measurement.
{"formula": "Cu2NiGeTe4", "space_group": "I-42m", "property": "plasma frequency and Fermi velocity", "method": {"name": "r²SCAN+rVV10", "program": "The DFT code and BoltzTraP2 26.3.1", "known_error": "In our tests on 28 metals, its plasma frequencies missed the measured ones by 13% in the median and were mostly too high, most of all in the magnets Fe and FeSn, at 1.7 and 2.6 times the measured."}, "notes": ["BoltzTraP2 interpolated the bands from 147 irreducible k-points. The sums over the Fermi surface are at 300 K, without spin–orbit coupling. The plasma frequency is Drude's, unscreened. All electrons are taken to have one mean free path λ, which isn't calculated. Correlations that make electrons heavier are left out.", "These are the figures of the magnetic order that is given, and can change much with that order."], "caution": "The crystal's structure or ground state is in some doubt; see the notes after the results.", "structure": {"cell": {"a": 5.91, "c": 11.618}, "sites": [["Cu", "4d", 0, 0.5, 0.25], ["Ni", "2a", 0, 0, 0], ["Ge", "2b", 0, 0, 0.5], ["Te", "8i", 0.237, 0.237, 0.1276]], "relaxed_in": "r²SCAN+rVV10", "starting_structure": "a calculated one from the Open Quantum Materials Database"}, "values": {"plasma_frequency_eV": 2.58, "rms_fermi_velocity_1e5_m_per_s": 3.46, "resistivity_times_mean_free_path_1e-16_ohm_m2": 28.3, "lowest_plasma_frequency_eV": 2.43, "highest_plasma_frequency_eV": 2.66, "resistivity_times_mean_free_path_along_best_axis_1e-16_ohm_m2": 26.8, "resistivity_times_mean_free_path_along_worst_axis_1e-16_ohm_m2": 31.7}, "ground_state": {"method": "r²SCAN+rVV10", "program": "dft", "energy_above_hull_meV_per_atom": 75, "magnetic_order": "antiferromagnetic", "kind_of_order_is_decided_in_this_method": false}, "notes_on_the_results": {"notes": ["The plasma frequency is 2.66 eV in the ab plane and 2.43 along c, with a root mean square of 2.58. On their own k-mesh, these sums have 0.54 states per eV and atom at the Fermi level.", "The resistivity times λ is 26.8 × 10⁻¹⁶ Ω m² in the ab plane and 31.7 along c, with a harmonic mean of 28.3.", "The remaining notes are on the crystal's structure and ground state.", "The magnetic order is undecided, since the lowest states are too close to rank with confidence. DFT often gives a metal weak moments that the real one lacks, so this one's may not be real."]}, "run_times": {"this_property": ["r²SCAN+rVV10 single point with band energies, 5 runs (16 atoms, 216 k-points, spin-polarised): from 43 s (bands at 30 k-points) to 3.0 min (bands at 320 k-points) on 16 vCPUs (AMD EPYC), summing to 8.5 min.", "BoltzTraP2, band interpolation and Boltzmann transport, 3 runs (16 atoms, 20 bands): from 3 s (30 irreducible k-points) to 4 s (147 irreducible k-points) on 4 vCPUs (AMD EPYC), summing to 10 s.", "Together these used 2.3 vCPU-hours."]}}